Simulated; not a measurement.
{"formula": "Y3FeTe", "space_group": "P2_1/m", "property": "orbital make-up of the electronic states", "method": {"name": "r²SCAN+rVV10, with Löwdin's projections of the states", "program": "our DFT code", "known_error": "In our tests on 61 crystals, our DFT code and VASP agreed within 0.05 eV on a centre and 1 point on a share nine times in ten, but another choice of orbitals often changes a share by 10 to 60% of itself, and typically moves a centre by 0.1 eV, or by 0.3 for an early metal's d and 0.7 for a metal's p."}, "notes": ["Our DFT code projects the states on free atoms' orbitals, made orthogonal by Löwdin's method, and our own script averages over energy, so counts and shares are approximate.", "A shell's centre is the mean energy of the middle 80% of its filled states, over all its element's atoms, and its marks are the means around their 10% and 90% points. Its count includes its share of the bonds, so a formally empty shell has one too.", "Energies are from the Fermi level, and states are counted down to −12 eV, or −17 for Y 4d, Te 5s and Te 5p. A shell may have gaps between its marks, so its centre is a mean and needn't be a level. Weight in a distant band can pull a mark far out, and the centre too.", "Densities of states are of both spins, and are converged to about 5%, except beside narrow peaks and in dips. Those at the Fermi level are averaged over about 0.1 eV, so beside a steep edge they take in its tail.", "The rest of the states lies in shells that aren't named, such as most elements' outer s, or in no orbital, as between the atoms. Most metals' empty p shells aren't projected on, so their neighbours' counts and shares take in part of that weight.", "The d shell of Y is wide enough to take in part of the neighbours' states, so its weight in the filled states and at the Fermi level can be too high.", "These states are calculated without spin–orbit coupling, which would split Te 5p.", "The remaining notes are on the crystal's structure and ground state.", "r²SCAN+rVV10 can give a metal moments that are too large, or that the real one lacks, and can choose the wrong order."], "structure": {"cell": {"a": 8.335, "b": 3.938, "c": 8.43, "beta": 108.17}, "sites": [["Y", "2e", 0.0677, 0.25, 0.231], ["Y", "2e", 0.315, 0.25, 0.9268], ["Y", "2e", 0.6747, 0.25, 0.4107], ["Fe", "2e", 0.0629, 0.25, 0.577], ["Te", "2e", 0.6244, 0.25, 0.7677]], "relaxed_in": "r²SCAN+rVV10", "starting_structure": "a calculated one from the Alexandria database"}, "values": {"filled_shells": {"Y 4d": {"electrons_per_atom": 2.2, "centre_eV": -1.72, "lower_mark_eV": -5.1, "upper_mark_eV": -0.3}, "Fe 3d": {"electrons_per_atom": 6.7, "centre_eV": -2.41, "lower_mark_eV": -3.7, "upper_mark_eV": -0.8}, "Te 5s": {"electrons_per_atom": 1.6, "centre_eV": -12.48, "lower_mark_eV": -12.8, "upper_mark_eV": -11.2}, "Te 5p": {"electrons_per_atom": 4.5, "centre_eV": -4.27, "lower_mark_eV": -5.3, "upper_mark_eV": -2.4}}, "states_at_the_fermi_level_per_eV_per_atom": 0.72, "mean_states_per_eV_per_atom_in_ranges_from_the_fermi_level": {"−1.5 to 0 eV": 0.88, "−0.3 to 0 eV": 0.72, "0 to 0.3 eV": 0.73, "0 to 1.5 eV": 0.94}, "shares_at_the_fermi_level_percent": {"Y 4d": 63, "Fe 3d": 19, "Te 5p": 2, "the rest": 15}, "states_at_the_fermi_level_per_eV_per_atom_of_its_element": {"Y 4d": 0.75, "Fe 3d": 0.68, "Te 5s": 0.017, "Te 5p": 0.077}}, "ground_state": {"method": "r²SCAN+rVV10", "program": "our DFT code", "energy_above_hull_meV_per_atom": 48, "magnetic_order": "antiferromagnetic"}, "notes_on_the_results": {"notes": ["Within 1.5 eV of the Fermi level the density of states, per eV and atom and averaged over about 0.1 eV, is highest (1.13) at +0.70 eV. Within 1.5 eV of the Fermi level it is lowest (0.64) at −0.30 eV."]}, "run_times": {"this_property": ["Our DFT code, r²SCAN+rVV10 single point with density of states (20 atoms, 108 k-points, 595-point k-mesh for the density of states, spin-polarised): 5.6 min on 16 vCPUs (AMD EPYC)."]}}